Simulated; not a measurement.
{"formula": "LaPdZn", "space_group": "Pnma", "property": "Bader charges", "method": {"name": "r²SCAN, with Bader's analysis of the density", "program": "our DFT code", "known_error": "In our tests on over 100 crystals, our DFT code's and VASP's mean charges of an element differed by 0.01 e in the median, and by about 0.3 e at most, in perchlorates, where our DFT code's match a calculation with all the electrons."}, "notes": ["A Bader charge is not an oxidation state: in a salt it's usually smaller, and in an alloy it also counts how the atoms share the space.", "Our own script averages the atoms' charges, and gives any maximum of the density on a bond between two like atoms of a non-metal or metalloid to those atoms.", "Electrons between the atoms, as in an electride, count as an atom's unless the density has a maximum there."], "caution": "The crystal's structure or ground state is in some doubt; see the notes after the results.", "structure": {"cell": {"a": 7.164, "b": 4.491, "c": 8.025}, "sites": [["La", "4c", 0.0323, 0.25, 0.1946], ["Pd", "4c", 0.2755, 0.25, 0.8964], ["Zn", "4c", 0.1553, 0.25, 0.5715]], "relaxed_in": "r²SCAN", "starting_structure": "a calculated one from the Materials Project"}, "values": {"mean_charges_e": {"La": 1.4, "Pd": -1.21, "Zn": -0.19}, "mean_basin_volumes_Å3": {"La": 22.4, "Pd": 24.4, "Zn": 17.8}}, "ground_state": {"method": "r²SCAN", "program": "our DFT code", "energy_above_hull_meV_per_atom": 0, "magnetic_order": "none"}, "notes_on_the_results": {"notes": ["The remaining notes are on the crystal's structure and ground state.", "Learned potentials relaxed some other structures of this formula and put them higher, and DFT didn't calculate them, so one may still be lower."]}, "run_times": {"this_property": ["Our DFT code, r²SCAN single point with Bader charges (12 atoms, 320 k-points): 43 s on 4 vCPUs (AMD EPYC)."]}}